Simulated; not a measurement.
{"formula": "Ca2Pd4GeAs3", "space_group": "P-4m2", "property": "Bader charges", "method": {"name": "r²SCAN, with Bader's analysis of the density", "program": "our DFT code", "known_error": "In our tests on over 100 crystals, our DFT code's and VASP's mean charges of an element differed by 0.01 e in the median, and by about 0.3 e at most, in perchlorates, where our DFT code's match a calculation with all the electrons."}, "notes": ["Sites are numbered by element in the order of the structure's list, and are given only where an element's atoms differ by 0.05 e or more.", "A Bader charge is not an oxidation state: in a salt it's usually smaller, and in an alloy it also counts how the atoms share the space.", "Our own script averages the atoms' charges, and gives any maximum of the density on a bond between two like atoms of a non-metal or metalloid to those atoms.", "Electrons between the atoms, as in an electride, count as an atom's unless the density has a maximum there."], "structure": {"cell": {"a": 4.263, "c": 10.424}, "sites": [["Ca", "2g", 0, 0.5, 0.2435], ["Pd", "1a", 0, 0, 0], ["Pd", "1b", 0.5, 0.5, 0], ["Pd", "2g", 0, 0.5, 0.6314], ["Ge", "1c", 0.5, 0.5, 0.5], ["As", "1d", 0, 0, 0.5], ["As", "2g", 0, 0.5, 0.8651]], "relaxed_in": "r²SCAN", "starting_structure": "a calculated one from the Alexandria database"}, "values": {"mean_charges_e": {"Ca": 1.45, "Pd": -0.48, "Ge": 0.14, "As": -0.38}, "charges_of_unlike_sites_e": {"Pd1": -0.32, "Pd2": -0.32, "Pd3": -0.64, "As1": -0.26, "As2": -0.44}, "mean_basin_volumes_Å3": {"Ca": 14.0, "Pd": 20.1, "Ge": 18.3, "As": 20.9}}, "ground_state": {"method": "r²SCAN", "program": "our DFT code", "energy_above_hull_meV_per_atom": 61, "magnetic_order": "none"}, "repeats": [{"of": "Bader's analysis", "report": ["The program critic2 divided VASP's r²SCAN density of our DFT code's structure among the atoms by Bader's method.", "Bader charges, in e, as each element's mean: Ca +1.45, Pd −0.49, Ge +0.16 and As −0.36.", "Where an element's atoms differ, their charges by site are: Pd1 −0.34, Pd2 −0.34, Pd3 −0.65, As1 −0.24 and As2 −0.41."]}], "run_times": {"this_property": ["Our DFT code, r²SCAN single point with Bader charges (10 atoms, 486 k-points): 40 s on 4 vCPUs (AMD EPYC)."]}}